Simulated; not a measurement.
{"formula": "Cs2Rb3Cl5", "space_group": "C2/m", "property": "orbital make-up of the electronic states", "method": {"name": "r²SCAN+rVV10, with Löwdin's projections of the states", "program": "our DFT code", "known_error": "In our tests on 61 crystals, our DFT code and VASP agreed within 0.05 eV on a centre and 1 point on a share nine times in ten, but another choice of orbitals often changes a share by 10 to 60% of itself, and typically moves a centre by 0.1 eV, or by 0.3 for an early metal's d and 0.7 for a metal's p."}, "notes": ["Our DFT code projects the states on free atoms' orbitals, made orthogonal by Löwdin's method, and our own script averages over energy, so counts and shares are approximate.", "A shell's centre is the mean energy of the middle 80% of its filled states, over all its element's atoms, and its marks are the means around their 10% and 90% points. Its count includes its share of the bonds, so a formally empty shell has one too.", "Energies are from the valence-band top, and states are counted down to −17 eV. A shell may have gaps between its marks, so its centre is a mean and needn't be a level. Weight in a distant band can pull a mark far out, and the centre too.", "The shares of the highest filled and the lowest empty state are means over any states that are degenerate with them. Those within 0.3 eV can differ, since a flatter band nearby can outweigh that state.", "The empty d shell of Cs isn't projected on, so the other atoms' shares take in part of that weight.", "These states are calculated without spin–orbit coupling, which would split Cs 5p and Rb 4p.", "The remaining notes are on the crystal's structure and ground state.", "The gap of a halide in r²SCAN+rVV10 is typically 25 to 35% too narrow, by our tests."], "caution": "Some of these results are doubtful; see the notes after them.", "values": {"filled_shells": {"Cs 5p": {"electrons_per_atom": 6.0, "centre_eV": -5.93, "lower_mark_eV": -6.1, "upper_mark_eV": -5.8}, "Rb 4p": {"electrons_per_atom": 6.0, "centre_eV": -8.52, "lower_mark_eV": -8.7, "upper_mark_eV": -8.3}, "Cl 3p": {"electrons_per_atom": 5.8, "centre_eV": -0.44, "lower_mark_eV": -0.8, "upper_mark_eV": -0.1}}, "shares_within_0.3_eV_of_the_valence_band_top_percent": {"Cl 3p": 97, "the rest": 3}, "shares_within_0.3_eV_of_the_conduction_band_bottom_percent": {"Cl 3p": 2, "the rest": 98}, "shares_of_the_highest_filled_state_percent": {"Cl 3p": 98, "the rest": 2}, "shares_of_the_lowest_empty_state_percent": {"Cl 3p": 1, "the rest": 99}}, "structure": {"cell": {"a": 17.047, "b": 4.549, "c": 12.175, "beta": 126.64}, "sites": [["Cs", "4i", 0.1709, 0, 0.7696], ["Rb", "2a", 0, 0, 0], ["Rb", "4i", 0.3865, 0, 0.6259], ["Cl", "2d", 0, 0.5, 0.5], ["Cl", "4i", 0.2068, 0, 0.3043], ["Cl", "4i", 0.4037, 0, 0.0841]], "relaxed_in": "r²SCAN+rVV10", "starting_structure": "a calculated one from the Alexandria database"}, "ground_state": {"method": "r²SCAN+rVV10", "program": "our DFT code", "energy_above_hull_meV_per_atom": 54, "magnetic_order": "none"}, "notes_on_the_results": {"notes": ["The highest energy at which Cs 5p holds most of the states is −5.73 eV, and the next band begins 4.65 eV above that. The highest energy at which Rb 4p holds most of the states is −8.28 eV, and the next band begins 2.10 eV above that.", "The rest of the states lies in shells that aren't named, such as most elements' outer s, or in no orbital, as between the atoms. At the conduction-band bottom it is so large that the named shells are a poor description. Most metals' empty p shells aren't projected on, so their neighbours' counts and shares take in part of that weight."]}, "run_times": {"this_property": ["Our DFT code, r²SCAN+rVV10 single point with density of states (10 atoms, 6×6×6 k-mesh, 13×13×13 k-mesh for the density of states): 1.7 min on 16 vCPUs (Intel Xeon)."]}}